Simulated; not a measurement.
{"formula": "Tl3Cr2USe6", "space_group": "C2/m", "property": "electric field gradients and quadrupole couplings", "method": {"name": "r²SCAN+rVV10", "program": "dft", "known_error": "In our tests on 74 crystals, none a known magnet or with a U, 83 quadrupole couplings lay typically 10% from the measured ones, but small ones can be far off, and in four salts with nearly degenerate d orbitals Fe's Mössbauer splittings were mostly 1.6 to 3 times too large."}, "notes": ["The gradients are for atoms at rest. Vzz is the tensor's principal value of largest size. A coupling is the size of eQVzz/h, for the isotope's tabulated quadrupole moment Q (Stone, IAEA, INDC(NDS)-0833, 2021). A site's number counts its element's sites in the structure's order.", "Spin–orbit coupling is left out, which can move the gradients at and beside Tl and U. In our tests it moved some heavy elements' by next to nothing, and Bi's in Bi₂Se₃ by over half.", "At Tl1, Tl2, Se1 and Se2, a coarser mesh of k-points may change the gradient by up to a quarter, or by 0.04 × 10²¹ V/m² where it is small.", "We haven't compared a gradient at Tl1 and Tl2 with measurement, so the known error doesn't cover it.", "The gradients are those of the magnetic state, whose order, uneven filling of the orbitals or slight distortion can give a site a gradient or an asymmetry that the structure's symmetry forbids. Where it makes a site's atoms differ, the largest is given. An NQR line leaves out the hyperfine field of that order, which would split it.", "The remaining notes are on the crystal's structure and ground state.", "A partly filled 5f shell has several states in r²SCAN, and a calculation can end in one that is up to 0.1 eV per atom above the lowest, with another gap and another ranking of the magnetic orders.", "The ground state's moments on uranium are the spins alone, without the orbital moments that spin–orbit coupling brings. The real moments on uranium, and their order, may be quite different, or they may vanish.", "r²SCAN puts the filled 5f levels of uranium too high and the empty ones too low, which can close a gap, and then makes its magnetic order unreliable.", "Without a U, r²SCAN+rVV10 can turn an insulating sulfide or selenide with moments into a metal, as r²SCAN did GaV₄S₈ in our tests, though most such metals had no gap in HSE06 either.", "r²SCAN+rVV10 can give a metal moments that are too large, or that the real one lacks, and can choose the wrong order."], "values": {"sites": {"Tl1": {"Vzz_1e21_V_per_m2": -10.7, "asymmetry": 0.31}, "Tl2": {"Vzz_1e21_V_per_m2": -8.48, "asymmetry": 0.28}, "Cr": {"Vzz_1e21_V_per_m2": -0.44, "asymmetry": 0.24, "Vzz_axis": "at 60° to its shortest bond (to Se)", "isotope": "53Cr", "quadrupole_coupling_size_MHz": 1.58, "highest_NQR_line_MHz": 0.798}, "U": {"Vzz_1e21_V_per_m2": null}, "Se1": {"Vzz_1e21_V_per_m2": -11.2, "asymmetry": 0.04}, "Se2": {"Vzz_1e21_V_per_m2": -11.6, "asymmetry": 0.08}}}, "structure": {"cell": {"a": 6.723, "b": 11.606, "c": 8.09, "beta": 106.4}, "sites": [["Tl", "2a", 0, 0, 0], ["Tl", "4g", 0, 0.3421, 0], ["Cr", "4h", 0, 0.1666, 0.5], ["U", "2d", 0, 0.5, 0.5], ["Se", "4i", 0.2035, 0, 0.6871], ["Se", "8j", 0.2446, 0.3202, 0.6932]], "relaxed_in": "r²SCAN+rVV10", "starting_structure": "a calculated one from the Alexandria database"}, "ground_state": {"method": "r²SCAN+rVV10", "program": "dft", "energy_above_hull_meV_per_atom": 19, "magnetic_order": "ferromagnetic"}, "notes_on_the_results": {"notes": ["In 10²¹ V/m², Vzz comes out as +3.7 (asymmetry 0.57) at U. That isn't given as a value, since the f shell may be partly filled, and this calculation can't be relied on for which of its orbitals are filled.", "By Löwdin's projections, Cr's d orbitals hold 4.73 electrons, and dxy + dx²−y² − (dxz + dyz)/2 − dz² is 0.00, with z along the axis of Vzz. These counts move charge from anions to cations, so they compare only between sites with like neighbours, and to about 0.03 electron. A positive imbalance makes Vzz more positive, but uneven p orbitals, which aren't counted, often outweigh it."]}, "run_times": {"this_property": ["r²SCAN+rVV10 single point with electric field gradients, 2 runs (12 atoms, spin-polarised): 3.5 min (700 k-points) and 4.5 min (288 k-points) on 16 vCPUs.", "r²SCAN+rVV10 single point (12 atoms, 384 k-points, spin-polarised): 4.5 min on 16 vCPUs (Intel Xeon).", "Together these used 3.3 vCPU-hours."]}}